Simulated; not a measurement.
{"formula": "Sc2MgHf", "space_group": "P4/mmm", "property": "orbital make-up of the electronic states", "method": {"name": "r²SCAN, with Löwdin's projections of the states", "program": "our DFT code", "known_error": "In our tests on 61 crystals, our DFT code and VASP agreed within 0.05 eV on a centre and 1 point on a share nine times in ten, but another choice of orbitals often changes a share by 10 to 60% of itself, and typically moves a centre by 0.1 eV, or by 0.3 for an early metal's d and 0.7 for a metal's p."}, "notes": ["Our DFT code projects the states on free atoms' orbitals, made orthogonal by Löwdin's method, and our own script averages over energy, so counts and shares are approximate.", "A shell's centre is the mean energy of the middle 80% of its filled states, over all its element's atoms, and its marks are the means around their 10% and 90% points. Its count includes its share of the bonds, so a formally empty shell has one too.", "Energies are from the Fermi level, and states are counted down to −17 eV. A shell may have gaps between its marks, so its centre is a mean and needn't be a level. Weight in a distant band can pull a mark far out, and the centre too.", "Densities of states are of both spins, and are converged to about 5%, except beside narrow peaks and in dips. Those at the Fermi level are averaged over about 0.1 eV, so beside a steep edge they take in its tail.", "The rest of the states lies in shells that aren't named, such as most elements' outer s, or in no orbital, as between the atoms. Most metals' empty p shells aren't projected on, so their neighbours' counts and shares take in part of that weight.", "The d shell of Sc is wide enough to take in part of the neighbours' states, so its weight in the filled states and at the Fermi level can be too high.", "These states are calculated without spin–orbit coupling, which would split Hf 5d."], "structure": {"cell": {"a": 3.249, "c": 8.873}, "sites": [["Sc", "2g", 0, 0, 0.2567], ["Mg", "1c", 0.5, 0.5, 0], ["Hf", "1d", 0.5, 0.5, 0.5]], "relaxed_in": "r²SCAN", "starting_structure": "a calculated one from the Open Quantum Materials Database"}, "values": {"filled_shells": {"Sc 3d": {"electrons_per_atom": 1.9, "centre_eV": -1.05, "lower_mark_eV": -2.5, "upper_mark_eV": -0.2}, "Hf 5d": {"electrons_per_atom": 3.2, "centre_eV": -1.15, "lower_mark_eV": -2.5, "upper_mark_eV": -0.3}}, "states_at_the_fermi_level_per_eV_per_atom": 0.88, "mean_states_per_eV_per_atom_in_ranges_from_the_fermi_level": {"−1.5 to 0 eV": 1.05, "−0.3 to 0 eV": 0.92, "0 to 0.3 eV": 0.88, "0 to 1.5 eV": 1.01}, "shares_at_the_fermi_level_percent": {"Sc 3d": 58, "Hf 5d": 25, "the rest": 17}, "states_at_the_fermi_level_per_eV_per_atom_of_its_element": {"Sc 3d": 1.01, "Hf 5d": 0.89}}, "ground_state": {"method": "r²SCAN", "program": "our DFT code", "energy_above_hull_meV_per_atom": 5, "magnetic_order": "none"}, "notes_on_the_results": {"notes": ["Within 1.5 eV of the Fermi level the density of states, per eV and atom and averaged over about 0.1 eV, is highest (2.01) at the upper end of that range. Within 1.5 eV of the Fermi level it is lowest (0.66) at +1.15 eV."]}, "run_times": {"this_property": ["Our DFT code, r²SCAN single point with density of states (4 atoms, 484 k-points, 3,200-point k-mesh for the density of states): 23 s on 4 vCPUs (AMD EPYC)."]}}